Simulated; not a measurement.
{"formula": "Sc5Ga2Bi", "space_group": "I4/mcm", "property": "plasma frequency and Fermi velocity", "method": {"name": "r²SCAN", "program": "The DFT code and BoltzTraP2 26.3.1", "known_error": "In our tests on 28 metals, its plasma frequencies missed the measured ones by 13% in the median and were mostly too high, most of all in the magnets Fe and FeSn, at 1.7 and 2.6 times the measured."}, "notes": ["BoltzTraP2 interpolated the bands from 380 irreducible k-points. The sums over the Fermi surface are at 300 K, without spin–orbit coupling. The plasma frequency is Drude's, unscreened. All electrons are taken to have one mean free path λ, which isn't calculated. Correlations that make electrons heavier are left out.", "These are the figures of the magnetic order that is given, and can change much with that order."], "caution": "The crystal's structure or ground state is in some doubt; see the notes after the results.", "structure": {"cell": {"a": 7.384, "c": 12.904}, "sites": [["Sc", "4c", 0, 0, 0], ["Sc", "16l", 0.1589, 0.6589, 0.1425], ["Ga", "8h", 0.3662, 0.8662, 0], ["Bi", "4a", 0, 0, 0.25]], "relaxed_in": "r²SCAN", "starting_structure": "a calculated one from the Alexandria database"}, "values": {"plasma_frequency_eV": 1.95, "rms_fermi_velocity_1e5_m_per_s": 1.94, "resistivity_times_mean_free_path_1e-16_ohm_m2": 28.4, "lowest_plasma_frequency_eV": 1.94, "highest_plasma_frequency_eV": 1.97, "resistivity_times_mean_free_path_along_best_axis_1e-16_ohm_m2": 28.3, "resistivity_times_mean_free_path_along_worst_axis_1e-16_ohm_m2": 28.4, "spin_polarisation_of_current_percent": 41}, "ground_state": {"method": "r²SCAN", "program": "dft", "energy_above_hull_meV_per_atom": 2, "magnetic_order": "ferromagnetic"}, "notes_on_the_results": {"notes": ["The plasma frequency is 1.94 eV in the ab plane and 1.97 along c, with a root mean square of 1.95.", "The resistivity times λ is 28.4 × 10⁻¹⁶ Ω m² in the ab plane and 28.3 along c, with a harmonic mean of 28.4.", "The mean plasma frequency is 1.64 eV for the majority spin and 1.06 eV for the minority spin, which add in squares. In these sums the two spins have 0.73 and 0.12 states per eV and atom, with root-mean-square velocities of 1.76 and 2.83 × 10⁵ m/s. With one relaxation time, the current's spin polarisation is 41%, in favour of the majority spin.", "The remaining notes are on the crystal's structure and ground state.", "DFT often gives a metal weak moments that the real one lacks, so this one's may not be real."]}, "run_times": {"this_property": ["r²SCAN single point with band energies, 7 runs (16 atoms, 256 k-points, spin-polarised): from 23 s (bands at 27 k-points) to 1.7 min (bands at 320 k-points) on 16 vCPUs (AMD EPYC), summing to 7.8 min.", "BoltzTraP2, band interpolation and Boltzmann transport, 4 runs (16 atoms): from 5 s (17 bands, 27 irreducible k-points) to 6 s (18 bands, 380 irreducible k-points) on 4 vCPUs (AMD EPYC), summing to 22 s.", "Together these used 2.1 vCPU-hours."]}}